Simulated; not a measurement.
{"film": "amorphous HfO₂", "guest": "Ag", "charge": "+1", "method": "Plane-wave PAW DFT in our DFT code, at Γ, in fixed periodic cells with one added atom of the guest. Many starts were proposed by a learned potential, and r²SCAN found every structure here, with a cutoff of 330 eV, coarse grids and a held total spin. Energies are single points at those structures, with a free spin and the program's search for lower electronic states, in r²SCAN, r²SCAN+rVV10 and PBEsol at 570 eV, and in HSE06 and DD-PBE0 at 510 eV. (The cutoffs are smooth, and the program's warnings quote their upper ends, 10% higher.) Another method may prefer another site, spin or path than r²SCAN's. DD-PBE0 is PBE0 with 1/ε∞ of exact exchange, here 0.23. A full shell with a wide gap was tested for a magnetic state only in r²SCAN. There is no spin–orbit coupling, and no thermal or zero-point term. A cell's highest filled and lowest empty Kohn–Sham levels are given where they lie at the guest, shifted for its images, which can put them outside the gap.", "cells": "The film is modelled by 6 periodic cells, with no surface, which were chosen from 12 for a low energy and a wide gap. First the learned potential PET-MAD-S 1.6 quenched them from the melt at a median rate of about 70 K/ps, with springs to keep hot anions from pairing. r²SCAN, in an earlier build of our DFT code, then aged each by keeping whichever of over 100 local disturbances lowered it, and r²SCAN+rVV10 relaxed it to zero stress. This record uses 4 of them.", "check_against_measurements": "This film and charge haven't been checked. In the method's main check, which it missed, singly charged ions' barriers in SiO₂ and As₂Se₃ were about a quarter too low. Six looser comparisons were from 56% too low to 31% too high, and four disputed or doubtful measurements were missed by factors of 2 to 9.", "known_errors": "Cells' barriers scatter by a median 21% of their mean. A missed chain leaves a barrier too high, and a missed site too low. Searched twice as hard from another seed, 11 barriers under 2.8 eV moved by a mean of 7% (37% at worst). Higher ones are usually too high: 11 moved by a mean of 12% (39% at worst), mostly downwards. The RPA, at r²SCAN's structures, differed from 113 full shells' barriers by a mean of 4%, and VASP's r²SCAN from 14 barriers by 1%. In cells four times as large, 9 barriers at charge +1 moved by a mean of 1.4%, and 3 other saddles weren't found again. Real films have rarer and deeper traps, and other defects, than a few small cells do.", "film_alone": {"atoms_in_a_cell": {"Hf": 36, "O": 72}, "density_g_per_cm3": 9.71, "r²SCAN_permittivity_at_Γ_as_a_median_of_three_cells": {"static": 19.0, "optical": 4.43}, "gap_at_Γ_eV": {"r²SCAN": 4.46, "r²SCAN+rVV10": 4.43, "PBEsol": 3.91, "HSE06": 5.57, "DD-PBE0": 6.14}}, "definitions": "A cell's barrier is the highest top on the lowest chain of hops found that takes the guest from its lowest site to a site at least 10 Å away, and counts from the lowest site. The search, in r²SCAN, pulled the guest from the low sites in many directions, ran elastic bands between some of them, converged the saddles that mattered, and relaxed to both sides of each. The other methods were run only at the first site and r²SCAN's one or two highest tops, so they can miss their own highest. It's that atom's own barrier, with no field and no other defect. The charge is the whole cell's, and the barrier has no correction for its images. The film's strain energy is that of its atoms as they stand, with the guest taken away, over the untouched film. Its lasting change compares the last site with the first, each emptied and relaxed. Two of the film's atoms count as bonded up to 0.33 Å over their covalent radii's sum, unless both are Si, Ge, B or P and they share two or more N, O or C neighbours. A bond is listed as broken or made only if their distance also changes by over 0.5 Å, and a metal's contacts with metals, Si or Ge aren't listed.", "this_charge's_mean_energy_over_the_stablest_at_mid-gap_eV": {"r²SCAN": 0.0, "HSE06": 0.0}, "mean_barrier_eV": {"r²SCAN": 3.09, "r²SCAN+rVV10": 3.09, "PBEsol": 2.78, "HSE06": 3.16, "DD-PBE0": 3.15}, "methods_spread_percent_of_r²SCAN's": 12, "methods_agree_on_the_cells'_order": true, "rates": {"about": "log₁₀ of the rate a second of such a move, from each method's mean barrier, with an assumed prefactor of 10¹³ a second, no field, and the film and the charge unchanged. An error of 0.2 eV is 1.5 powers of ten at 400 °C.", "100 °C": {"r²SCAN": -28.7, "r²SCAN+rVV10": -28.7, "PBEsol": -24.5, "HSE06": -29.7, "DD-PBE0": -29.5, "r²SCAN's_slowest_and_fastest_cells": [-34.5, -20.5]}, "400 °C": {"r²SCAN": -10.1, "r²SCAN+rVV10": -10.1, "PBEsol": -7.8, "HSE06": -10.7, "DD-PBE0": -10.6, "r²SCAN's_slowest_and_fastest_cells": [-13.3, -5.5]}}, "by_cell": {"cell 1": {"search": "9 paths that a learned potential proposed, 692 pulls and 32 bands met 90 sites and 43 converged saddles, in 19,133 force calls, of which the last 4,783 gained little or nothing. It had gone on from a lower site that was found after it first ended.", "barrier_eV": {"r²SCAN": 3.52, "r²SCAN+rVV10": 3.53, "PBEsol": 3.04, "HSE06": 3.53, "DD-PBE0": 3.55, "RPA on r²SCAN's orbitals, at Γ only, with a screening cutoff of 400 eV": 3.71}, "r²SCAN": {"lowest_site": {"film's_bonds_changed": {"broken": {"Hf–O": 6}, "made": {"Hf–O": 7}}, "neighbours_Å": "O 2.42, O 2.45, O 2.50, O 2.50, O 2.67, O 2.70, Hf 3.00", "guest's_Bader_charge_e": 0.61, "cell's_moment_μB": 0, "lowest_empty_level": {"over_the_film's_valence_edge_eV": 3.92, "share_on_the_guest": 0.27}, "film's_strain_energy_eV": 0.49, "atoms_within_3.6_Å_of_the_guest_xyz": "O -1.31 -1.81 0.93; O 0.86 -0.80 -2.14; O 1.84 -0.91 1.42; O 0.99 1.77 1.46; O 0.23 2.01 -1.74; O -2.61 0.68 -0.13; Hf 0.26 -1.72 2.38; Hf -1.79 2.01 -1.32; O 2.98 0.25 -0.47; O -1.03 2.96 0.39; O -1.53 -2.22 -1.82; O -2.05 0.07 -2.64; Hf 2.61 -1.64 -1.30; Hf 1.00 3.22 -0.21; Hf 2.97 1.03 1.52; O -2.01 1.30 2.60; Hf 1.54 0.98 -3.02; Hf -0.97 -3.44 -0.28"}, "highest_top": {"distance_from_the_lowest_site_Å": 5.8, "film's_bonds_changed_since_then": {"broken": {"Hf–O": 8}, "made": {"Hf–O": 8}}, "neighbours_Å": "O 2.16, O 2.21, O 2.24, O 2.38, Hf 2.74", "guest's_Bader_charge_e": 0.57, "cell's_moment_μB": 0, "film's_strain_energy_eV": 3.5, "atoms_within_3.6_Å_of_the_guest_xyz": "O 0.93 -1.91 0.39; O -1.27 0.31 1.78; O 0.20 1.88 -1.20; O -2.09 -0.52 -1.02; Hf 1.96 1.90 -0.18; O 1.65 1.30 1.78; Hf 1.79 -1.59 -1.55; O 2.74 0.17 -0.89; O 0.88 -0.27 -2.79; Hf -2.90 0.58 0.54; Hf -1.14 -0.03 -2.82; O -1.66 -2.52 1.39; Hf -0.97 -1.36 3.02; O 0.25 -2.91 -1.88; Hf 0.08 1.67 3.07; O 1.02 -1.52 3.04; Hf -0.39 -3.53 0.00"}, "hops": [{"top_eV": 0.89, "neighbours_at_the_top_Å": "O 2.36, O 2.40, O 2.51, O 2.63, O 2.70, Hf 2.87, Hf 2.94", "next_site_eV": 0.1, "neighbours_there_Å": "O 2.21, O 2.37, O 2.38, O 2.48, O 2.55, O 2.60, Hf 2.79", "guest_moves_Å": 0.9, "film's_largest_move_Å": 2.7, "lesser_sites_passed": 2}, {"top_eV": 3.43, "neighbours_at_the_top_Å": "O 2.02, O 2.25, O 2.40, O 2.43, Hf 2.63, O 2.69", "next_site_eV": 1.73, "neighbours_there_Å": "O 2.20, O 2.21, O 2.25, O 2.46, Hf 2.82", "guest_moves_Å": 4.9, "film's_largest_move_Å": 1.2}, {"top_eV": 2.7, "top_is": "the highest point of a pull or a band, as no saddle converged", "neighbours_at_the_top_Å": "O 2.04, O 2.13, O 2.25, Hf 3.29", "next_site_eV": 1.73, "neighbours_there_Å": "O 2.05, O 2.08, O 2.25, O 2.45", "guest_moves_Å": 1.3, "film's_largest_move_Å": 1.0}, {"top_eV": 3.52, "neighbours_at_the_top_Å": "O 2.16, O 2.21, O 2.24, O 2.38, Hf 2.74", "next_site_eV": 2.35, "neighbours_there_Å": "O 2.10, O 2.12, O 2.23, Hf 3.08", "guest_moves_Å": 3.5, "film's_largest_move_Å": 2.0, "lesser_sites_passed": 1}, {"top_eV": 3.15, "neighbours_at_the_top_Å": "O 2.06, O 2.08, O 2.32, O 2.50, Hf 2.89, Hf 2.90", "next_site_eV": 1.48, "neighbours_there_Å": "O 2.19, O 2.31, O 2.32, O 2.35, O 2.39, Hf 2.85", "guest_moves_Å": 2.0, "film's_largest_move_Å": 1.8}, {"top_eV": 2.26, "neighbours_at_the_top_Å": "O 2.17, O 2.20, O 2.32, O 2.63, Hf 2.76, Hf 2.79", "next_site_eV": 2.16, "neighbours_there_Å": "O 2.15, O 2.28, O 2.30, O 2.35, O 2.54, Hf 2.73, Hf 2.79", "guest_moves_Å": 1.4, "film's_largest_move_Å": 1.5}], "film's_bonds_changed_at_the_end": {"broken": {"Hf–O": 9}, "made": {"Hf–O": 10}}, "lasting_change_in_the_film_eV": -0.1}}, "cell 2": {"search": "11 paths that a learned potential proposed, 897 pulls and 30 bands met 185 sites and 68 converged saddles, in 25,792 force calls, of which the last 4,779 gained little or nothing. It had gone on from a lower site that was found after it first ended.", "barrier_eV": {"r²SCAN": 3.12, "r²SCAN+rVV10": 3.12, "PBEsol": 2.86, "HSE06": 3.21, "DD-PBE0": 3.2}, "r²SCAN": {"lowest_site": {"film's_bonds_changed": {"broken": {"Hf–O": 24}, "made": {"Hf–O": 30}}, "neighbours_Å": "O 2.08, O 2.09, O 2.50", "guest's_Bader_charge_e": 0.6, "cell's_moment_μB": 0, "highest_filled_level": {"over_the_film's_valence_edge_eV": 0.16, "share_on_the_guest": 0.5}, "film's_strain_energy_eV": -0.41, "atoms_within_3.6_Å_of_the_guest_xyz": "O -1.27 0.82 -1.43; O 0.85 -1.34 1.37; O 0.51 -1.70 -1.75; O -0.95 -2.74 0.11; O -1.71 2.10 1.16; O -2.71 -0.43 1.08; O -0.10 1.16 2.94; Hf -1.19 2.81 -1.04; O 3.15 -0.75 0.04; Hf 1.34 -3.07 -0.43; Hf -1.92 0.41 2.76; O 2.62 0.84 -2.01; Hf -3.34 0.30 -0.71; Hf 1.79 -0.75 -2.97; Hf 2.71 -1.09 2.07"}, "highest_top": {"distance_from_the_lowest_site_Å": 2.5, "film's_bonds_changed_since_then": {"broken": {"Hf–O": 7}, "made": {"Hf–O": 9}}, "neighbours_Å": "O 2.19, O 2.24, O 2.31, O 2.39, Hf 2.58, Hf 2.71", "guest's_Bader_charge_e": 0.54, "cell's_moment_μB": 0, "lowest_empty_level": {"over_the_film's_valence_edge_eV": 3.03, "share_on_the_guest": 0.28}, "film's_strain_energy_eV": 0.71, "atoms_within_3.6_Å_of_the_guest_xyz": "O -0.08 0.64 -2.09; O 0.37 -2.02 -0.90; O 1.63 -0.80 1.43; O -0.21 1.54 1.82; Hf -0.43 2.52 -0.35; Hf -0.03 -0.31 2.69; Hf -0.95 -1.16 -2.40; O -2.12 1.71 -1.13; Hf 2.30 -2.00 -0.19; O -0.47 -2.25 2.14; O 3.28 0.00 -0.51; O -2.78 -1.14 -1.53; O 1.43 3.10 0.19; O -2.11 -0.40 2.70; O -2.37 -2.53 0.41"}, "hops": [{"top_eV": 2.28, "neighbours_at_the_top_Å": "O 2.17, O 2.28, O 2.37, O 2.65", "next_site_eV": 1.02, "neighbours_there_Å": "O 2.17, O 2.19, O 2.50, O 2.55, O 2.62, Hf 2.80", "guest_moves_Å": 3.9, "film's_largest_move_Å": 2.1, "lesser_sites_passed": 1}, {"top_eV": 1.28, "neighbours_at_the_top_Å": "O 2.17, O 2.21, O 2.42, O 2.56, O 2.68, Hf 2.80", "next_site_eV": 0.83, "neighbours_there_Å": "O 2.31, O 2.31, O 2.35, O 2.41, O 2.54, Hf 2.77", "guest_moves_Å": 2.7, "film's_largest_move_Å": 1.3, "lesser_sites_passed": 2}, {"top_eV": 3.1, "neighbours_at_the_top_Å": "O 1.97, O 2.26, O 2.29, O 2.42, Hf 2.58", "next_site_eV": 2.57, "neighbours_there_Å": "O 2.08, O 2.20, O 2.28, O 2.39, Hf 2.68, Hf 2.76", "guest_moves_Å": 2.8, "film's_largest_move_Å": 1.1}, {"top_eV": 3.12, "neighbours_at_the_top_Å": "O 2.19, O 2.24, O 2.31, O 2.39, Hf 2.58, Hf 2.71", "next_site_eV": 0.36, "neighbours_there_Å": "O 2.17, O 2.26, O 2.33, O 2.41, O 2.49", "guest_moves_Å": 3.4, "film's_largest_move_Å": 0.9, "lesser_sites_passed": 1}, {"top_eV": 0.89, "neighbours_at_the_top_Å": "O 2.10, O 2.19, O 2.27, O 2.41, Hf 2.74", "next_site_eV": 0.46, "neighbours_there_Å": "O 2.19, O 2.35, O 2.35, O 2.38, O 2.52, O 2.57", "guest_moves_Å": 2.2, "film's_largest_move_Å": 0.5}, {"top_eV": 2.46, "neighbours_at_the_top_Å": "O 2.17, O 2.18, O 2.28, Hf 2.64, O 2.66, Hf 2.68", "next_site_eV": 0.83, "neighbours_there_Å": "O 2.31, O 2.31, O 2.35, O 2.41, O 2.54, Hf 2.77", "guest_moves_Å": 6.9, "film's_largest_move_Å": 0.4, "lesser_sites_passed": 2}], "film's_bonds_changed_at_the_end": {"broken": {"Hf–O": 8}, "made": {"Hf–O": 8}}, "lasting_change_in_the_film_eV": -0.11}}, "cell 3": {"search": "4 paths that a learned potential proposed, 245 pulls and 15 bands met 47 sites and 33 converged saddles, in 8,372 force calls, of which the last 5,083 gained little or nothing.", "barrier_eV": {"r²SCAN": 3.26, "r²SCAN+rVV10": 3.2, "PBEsol": 3.03, "HSE06": 3.48, "DD-PBE0": 3.41}, "r²SCAN": {"lowest_site": {"film's_bonds_changed": "none", "neighbours_Å": "O 2.10, O 2.10", "guest's_Bader_charge_e": 0.63, "cell's_moment_μB": 0, "highest_filled_level": {"over_the_film's_valence_edge_eV": 0.24, "share_on_the_guest": 0.52}, "film's_strain_energy_eV": 0.38, "atoms_within_3.6_Å_of_the_guest_xyz": "O -0.01 1.32 -1.63; O 0.19 -1.67 1.26; O -2.57 -0.13 -1.05; O 2.08 -1.86 -0.65; O 1.94 2.20 0.19; O -2.34 -0.65 2.03; O -0.06 -0.95 -3.05; Hf 0.34 3.10 -0.88; Hf -1.80 -1.64 -2.21; O -0.22 -2.99 -1.46; Hf 2.28 -2.18 1.43; O -2.41 -2.55 -0.34; O 0.61 1.36 3.22; Hf -0.74 -3.44 0.57; O -0.10 3.40 1.14"}, "highest_top": {"distance_from_the_lowest_site_Å": 9.6, "film's_bonds_changed_since_then": {"broken": {"Hf–O": 8}, "made": {"Hf–O": 8}}, "neighbours_Å": "O 2.14, O 2.20, O 2.27, O 2.64", "guest's_Bader_charge_e": 0.6, "cell's_moment_μB": 0, "highest_filled_level": {"over_the_film's_valence_edge_eV": 0.32, "share_on_the_guest": 0.46}, "film's_strain_energy_eV": 3.52, "atoms_within_3.6_Å_of_the_guest_xyz": "O -0.09 -2.13 -0.21; O -0.87 1.69 1.10; O 2.16 0.39 0.58; O -1.68 0.58 -1.95; Hf -1.60 -1.83 -1.58; Hf -2.05 2.15 -0.53; Hf 1.33 0.77 2.65; O -0.13 -0.70 3.09; O 1.97 -1.81 1.94; O 0.64 1.05 -3.12"}, "hops": [{"top_eV": 2.53, "neighbours_at_the_top_Å": "O 2.14, O 2.20, O 2.30, O 2.39, Hf 2.80, Hf 2.84", "next_site_eV": 1.92, "neighbours_there_Å": "O 2.12, O 2.28, O 2.34, O 2.34, O 2.60, Hf 2.71, Hf 2.75", "guest_moves_Å": 6.2, "film's_largest_move_Å": 1.3, "lesser_sites_passed": 3}, {"top_eV": 2.36, "neighbours_at_the_top_Å": "O 1.99, O 2.18, O 2.23, Hf 2.70", "next_site_eV": 1.03, "neighbours_there_Å": "O 2.27, O 2.39, O 2.44, O 2.53, O 2.60, Hf 2.85, Hf 3.03", "guest_moves_Å": 4.6, "film's_largest_move_Å": 0.3}, {"top_eV": 1.49, "neighbours_at_the_top_Å": "O 2.20, O 2.39, O 2.50, O 2.61, O 2.67, O 2.67, Hf 2.78, Hf 3.01", "next_site_eV": 1.2, "neighbours_there_Å": "O 2.19, O 2.32, O 2.44, O 2.56, O 2.62, Hf 2.95", "guest_moves_Å": 0.1, "film's_largest_move_Å": 1.4, "lesser_sites_passed": 1}, {"top_eV": 2.5, "neighbours_at_the_top_Å": "O 2.19, O 2.22, O 2.49, O 2.55, O 2.69", "next_site_eV": 2.26, "neighbours_there_Å": "O 2.13, O 2.15, O 2.47, O 2.69", "guest_moves_Å": 0.9, "film's_largest_move_Å": 1.9, "lesser_sites_passed": 1}, {"top_eV": 3.26, "neighbours_at_the_top_Å": "O 2.14, O 2.20, O 2.27, O 2.64", "next_site_eV": 2.06, "neighbours_there_Å": "O 2.22, O 2.29, O 2.33, O 2.41", "guest_moves_Å": 3.8, "film's_largest_move_Å": 0.1}], "film's_bonds_changed_at_the_end": {"broken": {"Hf–O": 8}, "made": {"Hf–O": 7}}, "lasting_change_in_the_film_eV": 1.98}}, "cell 4": {"search": "30 paths that a learned potential proposed, 624 pulls and 18 bands met 155 sites and 90 converged saddles, in 19,437 force calls, of which the last 3,612 gained little or nothing. It had gone on from a lower site that was found after it first ended.", "barrier_eV": {"r²SCAN": 2.48, "r²SCAN+rVV10": 2.5, "PBEsol": 2.17, "HSE06": 2.4, "DD-PBE0": 2.42}, "r²SCAN": {"lowest_site": {"film's_bonds_changed": {"broken": {"Hf–O": 16}, "made": {"Hf–O": 19}}, "neighbours_Å": "O 2.30, O 2.32, O 2.34, O 2.38", "guest's_Bader_charge_e": 0.68, "cell's_moment_μB": 0, "highest_filled_level": {"over_the_film's_valence_edge_eV": 0.72, "share_on_the_guest": 0.58}, "film's_strain_energy_eV": 1.14, "atoms_within_3.6_Å_of_the_guest_xyz": "O -0.46 -2.17 -0.62; O 2.29 -0.13 -0.31; O -1.11 1.92 0.74; O -0.57 0.75 -2.19; O -0.53 -2.01 2.21; O 1.77 2.37 0.93; Hf -1.79 -2.75 0.76; Hf -1.99 2.01 -1.85; O -0.82 0.33 3.44"}, "highest_top": {"distance_from_the_lowest_site_Å": 10.2, "film's_bonds_changed_since_then": {"broken": {"Hf–O": 23}, "made": {"Hf–O": 21}}, "neighbours_Å": "O 2.15, O 2.28, O 2.35, O 2.48, O 2.64, Hf 2.80, Hf 2.84", "guest's_Bader_charge_e": 0.56, "cell's_moment_μB": 0, "highest_filled_level": {"over_the_film's_valence_edge_eV": 0.15, "share_on_the_guest": 0.38}, "film's_strain_energy_eV": 1.74, "atoms_within_3.6_Å_of_the_guest_xyz": "O 1.91 0.90 0.40; O 0.93 -1.93 0.77; O -1.78 -0.68 -1.37; O -1.52 -0.05 1.96; O -1.91 1.75 -0.49; O 0.96 0.47 -2.52; Hf -1.03 1.12 -2.35; Hf -2.82 0.01 0.27; Hf -0.29 -1.59 2.54; Hf 2.68 -0.78 1.22; Hf 2.07 1.86 -1.30; O 0.10 2.76 -1.55; O 1.47 -0.38 2.86; O -1.50 -2.69 1.20"}, "hops": [{"top_eV": 1.92, "neighbours_at_the_top_Å": "O 2.26, O 2.33, O 2.56, O 2.57", "next_site_eV": 0.4, "neighbours_there_Å": "O 2.11, O 2.16", "guest_moves_Å": 1.1, "film's_largest_move_Å": 2.6, "lesser_sites_passed": 4}, {"top_eV": 2.37, "neighbours_at_the_top_Å": "O 2.11, O 2.19, O 2.41, O 2.57", "next_site_eV": 0.51, "neighbours_there_Å": "O 2.27, O 2.39, O 2.55, O 2.62, O 2.66, O 2.66, Hf 2.93", "guest_moves_Å": 3.5, "film's_largest_move_Å": 2.1, "lesser_sites_passed": 2}, {"top_eV": 1.89, "neighbours_at_the_top_Å": "O 2.07, O 2.09, O 2.35, O 2.49, O 2.54", "next_site_eV": 0.55, "neighbours_there_Å": "O 2.27, O 2.32, O 2.45, O 2.53, O 2.59, O 2.65, Hf 2.77", "guest_moves_Å": 3.9, "film's_largest_move_Å": 0.2}, {"top_eV": 1.17, "neighbours_at_the_top_Å": "O 2.08, O 2.13, O 2.25, Hf 2.64, O 2.66", "next_site_eV": 0.97, "neighbours_there_Å": "O 2.09, O 2.23, O 2.48, O 2.60, O 2.66", "guest_moves_Å": 2.8, "film's_largest_move_Å": 0.2}, {"top_eV": 2.44, "neighbours_at_the_top_Å": "O 2.12, O 2.23, O 2.49, O 2.51, O 2.57", "next_site_eV": 1.76, "neighbours_there_Å": "O 2.12, O 2.30, O 2.41, O 2.41, O 2.65, O 2.68", "guest_moves_Å": 0.1, "film's_largest_move_Å": 1.8, "lesser_sites_passed": 1}, {"top_eV": 2.48, "neighbours_at_the_top_Å": "O 2.15, O 2.28, O 2.35, O 2.48, O 2.64, Hf 2.80, Hf 2.84", "next_site_eV": 1.98, "neighbours_there_Å": "O 2.22, O 2.35, O 2.35, O 2.48, O 2.67, Hf 2.79", "guest_moves_Å": 3.9, "film's_largest_move_Å": 0.3}], "film's_bonds_changed_at_the_end": {"broken": {"Hf–O": 23}, "made": {"Hf–O": 22}}, "lasting_change_in_the_film_eV": 0.29}}}, "doubts": ["Some of these results are doubtful; see the notes after them."], "notes_on_the_results": {"doubts": ["In cell 3 the guest leaves the film damaged, so a lower way probably exists, which may be a collective one."]}, "run_times": ["further relaxations at one charge, in r²SCAN at the searches' cutoff, in our DFT code, 4 runs (109 atoms): 55 to 66 s each on one H100.", "a stretch of the search for hops, in r²SCAN at the searches' cutoff, in our DFT code, 14 runs (109 atoms): 374 to 1,620 s each on one H100.", "searches for saddles and their ends with a learned potential, and not DFT, 14 runs (109 atoms): 362 to 722 s each on one shared H100.", "saddles from proposed paths, in r²SCAN at the searches' cutoff, in our DFT code, 7 runs (109 atoms): 49 to 271 s each on one H100.", "relaxations of the film with the guest taken out, in r²SCAN at the searches' cutoff, in our DFT code, 7 runs (108 atoms): 129 to 618 s each on 4 vCPUs (AMD EPYC 9755).", "single points in r²SCAN, with the search for lower states, in our DFT code, 18 runs (108 to 109 atoms): 116 to 1,026 s each on 8 vCPUs (AMD EPYC 9755).", "single points in r²SCAN, then r²SCAN+rVV10, then PBEsol, with the search for lower states, in our DFT code, 11 runs (109 atoms): 164 to 275 s each on 8 vCPUs (AMD EPYC 9755).", "single points in HSE06, then DD-PBE0, with the search for lower states, in our DFT code, 11 runs (109 atoms): 17 to 28 s each on one H100.", "single point with r²SCAN, then the RPA, in our DFT code, 3 runs (109 atoms): 40 to 41 s each on one H100.", "bands that could complete a lower chain, in r²SCAN at the searches' cutoff, in our DFT code, 3 runs (109 atoms): 26 to 52 s each on one H100."]}